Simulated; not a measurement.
{"title": "Diffusion of Rh through CsCl-type RuSi, by Ru vacancies", "series": ["Guests in CsCl-type RuSi, on the Ru site", "Rh in silicides, on a metal's site"], "method": "Plane-wave PAW DFT in our DFT code, in a neutral periodic cell of the ideal crystal, of fixed size, at 0 K, with no zero-point energy or spin–orbit coupling. The learned potential PET-OMat-S 1.0 proposed starting structures, and gives none of the values. r²SCAN relaxed them with quicker settings: a 2×2×2 k-mesh, a smearing of 0.2 eV, coarser grids, larger cores for a host's late metals, and plane waves that fade out around 390 eV. r²SCAN's energies are single points at those structures, on a 6×6×6 mesh (interpolated from a coarser one) with that cutoff at 450 eV and a search for lower electronic and magnetic states, and are extrapolated from a smearing of 0.1 eV to none. PBEsol, RPBE and optB86b-vdW gave single points on the coarse mesh, with spin only where r²SCAN has moments and with those structures stretched to each one's own lattice, and take r²SCAN's correction for the mesh.", "search": "The potential found 4 forms and tried 33 paths between them. r²SCAN then made 5 relaxations, screened the saddles that could matter by single points, and made 2 climbing-image elastic bands, from bent starts. No saddle's vibrations were calculated. The search allows one vacancy, within 5.3 Å of the guest, and at most one host atom on a wrong site, so it leaves out clusters of vacancies. This is diffusion through the perfect lattice, while in a real film grain boundaries are often much faster.", "definitions": "The migration barrier is the highest saddle of the lowest path found on which the guest can travel without end, over the defect's lowest form. The pair has to travel as a whole, so the vacancy must also get round the guest, or leave it and come back. A binding energy is positive where the two attract. The activation energies are the highest saddle over the lone guest on its site, with and without the cost of making the vacancy, and hold at low temperature while few guests are paired. But where a vacancy costs less than the binding energy, most guests on these sites are paired in equilibrium, so the one with equilibrium vacancies counts from the pair, and equals the migration barrier. Clusters aren't allowed for. A guest that prefers another sort of site has to pay that difference too. A removed host atom goes to a reservoir at either of two limits. Each is where the host meets that pure element (hexagonal close-packed Ru; diamond-cubic Si) or, if that comes first, where the other element's vacancies cost nothing. Each method has its own limits, which are named as in r²SCAN. These are outer bounds, which ignore antisites, the host's other compounds and any that the guest would form. A relaxation volume is by how much the defect would swell a free crystal, and directions are on the conventional cell's three axes.", "known_errors": "Against measurements, the main method's activation energies with equilibrium vacancies, taken at a pure element's chemical potential or midway between the two and not at these records' narrower limits, were 51% off on average (2.25 eV, and at worst 101% too high, for Mo in MoSi₂) for 10 cases in TiC, ZrC, NbC, NiAl, MoSi₂, TiSi₂, CoSi₂ and TiN, and 9 were too high. That misses our mark for the values. The other functionals erred alike. The cell's size and the search's limits explain a part. The rest, which wasn't tested, is probably that real samples are off stoichiometry, and diffuse by clusters of defects or along boundaries. So diffusion in a real film may be many decades faster. The barrier wasn't checked apart from the other terms. In tests, a final mesh 1.6 times as dense moved 9 barriers by 0.01 eV on average (0.4% of their size, and 0.03 eV at most), and 21 vacancies' formation energies by 0.03 eV on average (1.4% of their size, and 0.13 eV at most). Cells of twice the size moved 14 barriers by 0.09 eV on average (3.0% of their size, and 0.39 eV at most), and 12 vacancies' formation energies by 0.07 eV on average (2.3% of their size, and 0.29 eV at most). VASP in our DFT code's place moved 7 barriers by 0.01 eV on average (0.3% of their size, and 0.02 eV at most), and 4 vacancies' formation energies by 0.01 eV on average (0.3% of their size, and 0.02 eV at most). The search can miss a lower path or form. Of 53 routes that a test searched again, twice as hard and with other potentials, 4 ended with a saddle or a resting form over 0.1 eV lower, and 2 with one that much higher, by up to 23% of the barrier. Binding energies are less sure in proportion. The denser mesh moved 7 of them by 0.03 eV on average (9% of their size, and 0.06 eV at most), and the larger cells moved 10 by 0.04 eV (10%, and 0.14 eV at most).", "doubts": ["Some of these results are doubtful; see the notes after them."], "host": {"name": "CsCl-type RuSi", "structure": "CsCl type", "space_group": "Pm-3m (221)", "r²SCAN lattice constants, Å": [2.914, 2.914, 2.914], "r²SCAN bulk modulus, GPa": 279, "supercell": "108 sites, at least 12.36 Å from their images", "formation energy, eV per atom": {"r²SCAN": -0.65, "PBEsol": -0.71, "RPBE": -0.6, "optB86b-vdW": -0.59}, "r²SCAN mean Bader charges, e": {"Ru": -0.78, "Si": 0.78}, "r²SCAN chemical potentials, in eV from the pure elements'": {"Si-rich": {"Ru": -1.3, "Si": 0.0}}}, "values": {"migration barrier, eV": {"r²SCAN": 4.27, "PBEsol": 4.08, "RPBE": 3.67}, "vacancy's formation energy, eV": {"against pure Ru": {"r²SCAN": 1.98, "PBEsol": 2.03, "RPBE": 1.86, "optB86b-vdW": 1.89}, "Ru-rich (where Si vacancies cost nothing)": {"PBEsol": 1.52, "RPBE": 1.13, "optB86b-vdW": 1.31}, "Si-rich": {"r²SCAN": 0.68, "PBEsol": 0.6, "RPBE": 0.66, "optB86b-vdW": 0.71}}, "activation energy with equilibrium vacancies, eV": {"Ru-rich (where Si vacancies cost nothing)": {"r²SCAN": 4.99, "PBEsol": 5.4, "RPBE": 4.62, "optB86b-vdW": 4.96}, "Si-rich": {"r²SCAN": 4.72, "PBEsol": 4.48, "RPBE": 4.15, "optB86b-vdW": 4.36}}, "binding energy of the lowest pair, eV": {"r²SCAN": 0.22, "PBEsol": 0.2, "RPBE": 0.18, "optB86b-vdW": 0.18}, "activation energy at a fixed concentration of vacancies, eV": {"r²SCAN": 4.04, "PBEsol": 3.88, "RPBE": 3.49, "optB86b-vdW": 3.65}, "r²SCAN binding energy of a pair 5.05 Å apart, eV": 0.14, "the path's highest hop that moves the guest": {"in which": "the guest moves 2.91 Å", "its top over the lowest pair, eV": {"r²SCAN": 3.21, "PBEsol": 3.24, "RPBE": 2.86, "optB86b-vdW": 3.0}}, "directions": "That barrier is for travel in all three dimensions."}, "rates": {"about": "Each is log₁₀ of a rate in s⁻¹, as ν exp(−E/kT) with that functional's energy. ν is 4.7 THz, the frequency in a sine-shaped well of the limiting hop's r²SCAN height, length and mass. That leaves out the entropy and the number of equivalent hops, which can add two or more decades, and an error of 0.1 eV is 0.75 decades at 400 °C.", "one pair's passages over the highest saddle": {"100 °C": {"r²SCAN": -44.9, "PBEsol": -42.4, "RPBE": -36.9, "optB86b-vdW": -39.0}, "400 °C": {"r²SCAN": -19.3, "PBEsol": -17.8, "RPBE": -14.8, "optB86b-vdW": -16.0}, "800 °C": {"r²SCAN": -7.4, "PBEsol": -6.5, "RPBE": -4.6, "optB86b-vdW": -5.3}}}, "the lowest form, in r²SCAN": {"form": "The guest is on a site of Ru, 0.0 Å from its centre. Empty site: Ru (2.9 Å from the guest).", "guest's nearest atoms' distances, Å": {"Si": [2.51, 2.51, 2.51, 2.51, 2.55, 2.55, 2.55, 2.55], "Ru": [2.89, 2.9, 2.9, 2.9, 2.9]}, "guest's Bader charge, e": -0.96, "guest's Bader volume, Å³": 15.9, "guest's moment, μB": 0.0, "relaxation volume, Å³": -4.7, "atoms around the guest (x y z from it, Å)": "Si -1.40 1.41 1.54; Si -1.40 -1.41 1.54; Si 1.41 1.41 1.54; Si 1.41 -1.41 1.53; Si -1.47 1.47 -1.47; Si -1.47 -1.47 -1.47; Si 1.47 1.47 -1.47; Si 1.48 -1.47 -1.47; Ru -2.89 0.00 0.00; Ru 0.00 -2.90 0.00; Ru 0.00 2.90 0.00; Ru 2.90 0.00 0.00; Ru 0.00 0.00 -2.90"}, "the highest saddle, in r²SCAN": {"on a hop in which": "an atom of Ru moves 2.89 Å", "that atom's nearest atoms' distances, Å": {"Si": [2.27, 2.27, 2.33, 2.33]}, "guest's nearest atoms' distances, Å": {"Si": [2.5, 2.5, 2.51, 2.51, 2.56, 2.56, 2.58, 2.58], "Ru": [2.86, 2.9, 2.9, 2.9, 2.96]}, "guest's Bader charge, e": -0.85, "guest's Bader volume, Å³": 15.5, "guest's moment, μB": 0.0, "relaxation volume, Å³": 3.5, "atoms around the guest (x y z from it, Å)": "Si -1.43 1.47 -1.45; Si -1.43 -1.47 -1.45; Si -1.38 -1.40 1.56; Si -1.38 1.40 1.56; Si 1.52 -1.46 -1.45; Si 1.52 1.46 -1.45; Si 1.51 1.59 1.35; Si 1.51 -1.59 1.35; Ru -2.86 0.00 0.04; Ru 0.07 0.00 -2.90; Ru 0.04 -2.90 0.03; Ru 0.04 2.90 0.03; Ru 2.96 0.00 0.09; Ru 1.46 0.00 3.05"}, "path": {"about": "Energies here are r²SCAN's with the quicker settings, over form A, which is the lowest with the final ones. These hops can be repeated without end, and each round advances the guest by 1.68 Å along [1 1 1] on average.", "forms": {"A": {"energy, eV": 0.0, "form": "The guest is on a site of Ru, 0.0 Å from its centre. Empty site: Ru (2.9 Å from the guest)."}, "B": {"energy, eV": 0.11, "form": "The guest is on a site of Ru, 0.01 Å from its centre. Empty site: Ru (4.1 Å from the guest)."}}, "hops": [{"from": "A", "to": "B", "in which": "an atom of Ru moves 2.89 Å"}, {"from": "B", "to": "A", "in which": "an atom of Ru moves 2.89 Å"}, {"from": "A", "to": "A", "in which": "the guest moves 2.91 Å", "top, eV": 3.03}]}, "notes_on_the_results": {"doubts": ["A host atom's hop limits the path, and atoms can take wrong sites well under its top. Cycles with two host atoms on wrong sites weren't tried, so the barrier is an upper bound."]}, "run_times": ["r²SCAN relaxation of the perfect supercell, in our DFT code (108 atoms): 90 s on 16 vCPUs (Intel Xeon).", "r²SCAN single points at the full cutoff, on the fine mesh with a search for lower electronic states, and on the coarse mesh, in our DFT code, 7 runs (107 to 108 atoms): 40 to 54 s each on one H100.", "single points in PBEsol, RPBE, optB86b-vdW, in our DFT code, 4 runs (107 to 108 atoms): 10 to 39 s each on one H100.", "relaxations of a reference crystal or molecule in each functional, in our DFT code, 8 runs (1 to 8 atoms): 6 to 13 s each on 8 vCPUs (AMD EPYC).", "a search for forms and paths with the learned potential PET-OMat-S 1.0, which only proposes structures (107 atoms): 448 s on 8 vCPUs (AMD EPYC).", "a stretch of the search for the lowest path, which is many r²SCAN relaxations and elastic bands, in our DFT code (107 atoms): 57 s on one H100.", "a search for single sites' forms with the learned potential PET-OMat-S 1.0, which only proposes structures, 2 runs (107 to 108 atoms): 54 to 286 s each on 4 vCPUs (AMD EPYC, Intel Xeon).", "r²SCAN relaxations of one site, in our DFT code, 2 runs (107 to 108 atoms): 37 to 122 s each on 8 vCPUs (AMD EPYC, AMD EPYC 9755)."]}